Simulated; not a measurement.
{"series": "Core levels after a step on Ru(0001), with a quarter layer of O in hcp hollows (2×2): MCl₄ dissociates at its bond to Cl", "what_changes": "the central atom M", "about": "These values are gathered from the members' own records, and the series may have further members that aren't given here. A pair of members is compared in the methods that have both. The methods disagree on it if two put it in opposite orders, each by more than any stated margin, and it's otherwise too close to tell if one is within that margin. Signs are counted likewise. A percentage is null where the mean size is within the margin. Agreement between methods doesn't show that they're right.", "quantities": [{"quantity": "Cl 2p3/2 binding energy from the Fermi level, in eV", "methods_and_checks": ["Plane-wave PAW DFT in VASP 6.6.1, as the difference of total energies with and without a core hole, corrected on a surface for the hole's periodic images. Each functional takes the same structure, which r²SCAN+rVV10 in our DFT code relaxed, mostly from a learned potential's proposal. Each element's binding energies are tied to one measured line, so the functionals' agreement on their size shows little, and it's their changes between members that test them. The runs have a frozen core, and on our test molecules r²SCAN's 2p shifts of Al, Si, P and S were on average 6 to 7% larger than all-electron PySCF's, by up to 0.6 eV, and some metals' were off by as large a share or more. A small shift whose initial- and final-state parts nearly cancel can be off by a larger one. A member with unlike atoms of an element gives the sort that its note names. Unless the quantity names an element, that atom can be of another element from one member to the next, as the one that binds comes first. Outside metals each face has its own zero, its vacuum level, so a change of binding energy between faces includes that of their potentials, and spectra wouldn't show it as it stands. Members can differ in their site and coverage, and their own records have the known errors."], "members": [{"member": "Hf", "note": "2p3/2 of Cl, bonded to 3 Ru of the surface; its sort is unchecked against measurements", "r²SCAN": 198.47, "RPBE": 198.56, "PBEsol": 198.64}, {"member": "Ti", "note": "2p3/2 of Cl, bonded to 3 Ru of the surface; its sort is unchecked against measurements", "r²SCAN": 198.58, "RPBE": 198.66, "PBEsol": 198.73}], "agreement": {"margin": 0.1, "all methods": {"on_each_member's_sign": {"agree": 2, "disagree": 0}, "on_each_pair's_order": {"agree": 0, "disagree": 0, "too_close_to_tell": 1}}, "RPBE against r²SCAN": {"on_each_member's_sign": {"agree": 2, "disagree": 0}, "on_each_pair's_order": {"agree": 0, "disagree": 0, "too_close_to_tell": 1}, "mean_difference": 0.085, "mean_absolute_difference_as_percent_of_the_mean_size": 0.0, "mean_absolute_difference_in_changes_between_members_as_percent_of_their_mean_size": 9.1}, "PBEsol against r²SCAN": {"on_each_member's_sign": {"agree": 2, "disagree": 0}, "on_each_pair's_order": {"agree": 0, "disagree": 0, "too_close_to_tell": 1}, "mean_difference": 0.16, "mean_absolute_difference_as_percent_of_the_mean_size": 0.1, "mean_absolute_difference_in_changes_between_members_as_percent_of_their_mean_size": 18.2}}}, {"quantity": "shift from the substrate's own line, of a surface atom that the species has changed, in eV", "methods_and_checks": ["Plane-wave PAW DFT in VASP 6.6.1, as the difference of total energies with and without a core hole, corrected on a surface for the hole's periodic images. Each functional takes the same structure, which r²SCAN+rVV10 in our DFT code relaxed, mostly from a learned potential's proposal. Each element's binding energies are tied to one measured line, so the functionals' agreement on their size shows little, and it's their changes between members that test them. The runs have a frozen core, and on our test molecules r²SCAN's 2p shifts of Al, Si, P and S were on average 6 to 7% larger than all-electron PySCF's, by up to 0.6 eV, and some metals' were off by as large a share or more. A small shift whose initial- and final-state parts nearly cancel can be off by a larger one. A member with unlike atoms of an element gives the sort that its note names. Unless the quantity names an element, that atom can be of another element from one member to the next, as the one that binds comes first. Outside metals each face has its own zero, its vacuum level, so a change of binding energy between faces includes that of their potentials, and spectra wouldn't show it as it stands. Members can differ in their site and coverage, and their own records have the known errors."], "members": [{"member": "Hf", "note": "3d5/2 of surface Ru bonded to 9 Ru, and to Cl of the species; its sort is unchecked against measurements", "r²SCAN": -0.28, "RPBE": -0.26, "PBEsol": -0.23}, {"member": "Ti", "note": "3d5/2 of surface Ru bonded to O and 9 Ru, and to Cl of the species; its sort is unchecked against measurements", "r²SCAN": 0.21, "RPBE": 0.2, "PBEsol": 0.21}], "agreement": {"margin": 0.1, "all methods": {"on_each_member's_sign": {"agree": 2, "disagree": 0}, "on_each_pair's_order": {"agree": 1, "disagree": 0}}, "RPBE against r²SCAN": {"on_each_member's_sign": {"agree": 2, "disagree": 0}, "on_each_pair's_order": {"agree": 1, "disagree": 0}, "mean_difference": 0.005, "mean_absolute_difference_as_percent_of_the_mean_size": 6.1, "mean_absolute_difference_in_changes_between_members_as_percent_of_their_mean_size": 6.1}, "PBEsol against r²SCAN": {"on_each_member's_sign": {"agree": 2, "disagree": 0}, "on_each_pair's_order": {"agree": 1, "disagree": 0}, "mean_difference": 0.025, "mean_absolute_difference_as_percent_of_the_mean_size": 10.2, "mean_absolute_difference_in_changes_between_members_as_percent_of_their_mean_size": 10.2}}}]}